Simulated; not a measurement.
{"formula": "Ba2MoO5", "space_group": "I4mm", "property": "spin–orbit splittings at the band edges", "method": {"name": "r²SCAN with spin–orbit coupling", "program": "dft", "known_error": "In our tests on 11 semiconductors with no atom heavier than tellurium, r²SCAN's split-off energies were typically 5% under the measured ones (in Carrier and Wei, arXiv:cond-mat/0403409), while its gaps are usually too narrow, and its spin splittings have had only one test against measurement (Sakano et al., arXiv:1205.3005)."}, "notes": ["The bands, and so the gap, were made self-consistent with spin–orbit coupling, with no atom moved.", "Coordinates of k are in the reciprocal axes of the conventional cell.", "The remaining notes are on the crystal's structure and ground state.", "In a wide-gap oxide of Ti, V, Nb, Ta, Mo or W, the gap in r²SCAN is typically 0 to 15% below the measured edge of absorption, by our tests."], "caution": "The crystal's structure or ground state is in some doubt; see the notes after the results.", "structure": {"cell": {"a": 6.161, "c": 7.734}, "sites": [["Ba", "4b", 0, 0.5, 0], ["Mo", "2a", 0, 0, 0.254], ["O", "2a", 0, 0, 0.4802], ["O", "8c", 0.2087, 0.2087, 0.1916]], "relaxed_in": "r²SCAN", "starting_structure": "a calculated one from the Alexandria database"}, "values": {"r²SCAN_gap_without_the_coupling_eV": 3.4, "r²SCAN_gap_with_the_coupling_eV": 3.4, "valence_top_at": "near k = (0.02, 0, 0.02)", "conduction_bottom_at": "zone-boundary point k = (0, 0, 1)", "valence_spin_splitting_meV": 1, "valence_spin_splitting_coefficient_α_eV_Å": "under 0.05", "conduction_spin_splitting_meV": 0, "conduction_spin_splitting_coefficient_α_eV_Å": "under 0.05"}, "ground_state": {"method": "r²SCAN", "program": "dft", "energy_above_hull_meV_per_atom": 96, "magnetic_order": "none"}, "notes_on_the_results": {"notes": ["Without the coupling, neither edge is a threefold level that lies clear of the other bands, so no split-off energy is given.", "Spins at the valence edge: the band's two branches lie within 1 meV of each other. Near Γ they have no splitting that is linear in k, or one with a coefficient under 0.05 eV Å. The fit gives about 0.016, which is too small to be resolved here.", "Spins at the conduction edge: the band's two branches lie within 1 meV of each other. Near the zone-boundary point k = (0, 0, 1) they have no splitting that is linear in k, or one with a coefficient under 0.05 eV Å. The fit gives about 0.030, which is too small to be resolved here.", "The remaining notes are on the crystal's structure and ground state.", "The crystal lies 96 meV per atom above another structure of this formula, one built by analogy with a form of Ba₂IrO₅, in space group Pna2_1."]}, "run_times": {"this_property": ["r²SCAN+SOC single point with band energies (8 atoms, 75 k-points, with a search for the band edges over many further k-points): 14 s on 16 vCPUs (AMD EPYC)."]}}